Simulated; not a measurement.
{"material": "amorphous Ga₀.₅Si₀.₅O₁.₀₇N₀.₄₆ on InSb", "family": "amorphous insulators on silicon, germanium and other cubic channels", "design": {"channel": "InSb", "host": "Si", "guest": "Ga", "share": 0.5, "nitrogen": 0.3}, "what": "one periodic stack of amorphous Ga₀.₅Si₀.₅O₁.₀₇N₀.₄₆ and InSb(001), with two interfaces", "formula": "Ga43In48N43O98Sb40Si43", "method": "A stack is periodic, with two abrupt interfaces on InSb(001), and has no native oxide, interlayer, hydrogen or fixed charge. Both of the channel's faces end in In. The insulator has just enough extra anions to take the electrons of the faces' cut bonds. The insulator was melted and quenched between the faces by the learned potential PET-MAD, with every mass set to 25 u, under restraints that keep the channel whole, its back bonds free of anions, the anions apart and the film unpolarised. Then r²SCAN relaxed it for up to about eight steps at one k-point, with the channel's inner planes held, and lined up the two sides by the potentials at their atoms. The insulator's edges are medians over 6 cells of the glass alone, which PET-MAD quenched and r²SCAN relaxed. They are from PBE0 with 1/ε∞ of exact exchange, in one snapshot of PET-MAD's zero-point and 300 K vibrations. The channel's edges are HSE06's at r²SCAN's lattice, with the valence edge raised as spin–orbit coupling raises r²SCAN's. The code is our DFT code, but for the channel's lattice and spin–orbit shift and the glass's ε∞, which are VASP's.", "check_against_measurements": {"summary": "This method failed its check, against internal photoemission from one group on 12 channels and photoemission from seven groups on silicon. Between channels, a change in the insulator's conduction edge over the channel's valence edge was 0.68 eV off (root mean square), where 0.5 was allowed and predicting no change gives 0.70. A change of insulator was 0.69 eV off for electrons, against 0.64, and 0.87 for holes, against 0.92. Without silica, both were about twice as far off as predicting no change. Against internal photoemission, the conduction edges of insulators other than silica lay 0.5 eV too low on silicon, on average, and 0.5 eV too high on germanium. Barriers for holes were 0.7 eV too high on average, and Al₂O₃'s and HfO₂'s on silicon 0.9 to 2.3 eV too high. Nine of the alloy channels weren't compared, SiGe among them. The channel's gap, which the barrier for electrons subtracts, is unchecked, as are the density, the permittivity and the bonds.", "properties": {}}, "caveats": ["The potential feels no long-range field, and it sets where the ions near the interface end up, and so the interface's dipole. Melting eight pairs again in r²SCAN moved their mean barriers by up to 0.7 eV, and the standard errors leave that out.", "A stack has a gap if r²SCAN gives it over 0.3 eV at its one k-point. The others are averaged in, and the mean is unsound if they are the majority.", "By our own rule, a cell is partly crystallised if its cations' strongest Bragg peak is over half a perfect crystal's. Glassy ones have 0.15 to 0.4 of it, and some lie between.", "The hybrid's gaps of these glasses can miss those of real films by about 2 eV either way. Silica's is 9.9 eV against a measured 8.9 (Afanas'ev and Stesmans, 2000)."], "caution": "Some of these results are doubtful; see the notes after them.", "this_stack": {"electron_barrier_ev": 3.464, "hole_barrier_ev": 1.811, "r2scan_gap_at_one_k_point_ev": 0.026}, "mean_of_all_stacks": {"electron_barrier_ev": 2.907, "hole_barrier_ev": 2.369, "percent_with_a_gap": 80.0}, "partly_crystallised": false, "strongest_bragg_peak_of_the_cations": 0.171, "mean_atom_of_the_channel_faces": {"bonds_to_insulator_anions": 2.375, "bonds_to_insulator_cations": 0.5, "bonds_along_the_face": 0.125, "share_with_under_four_bonds": 0.0}, "largest_force_left_ev_angstrom": 0.119, "quench_ps": 14.7, "structure_from_learned_potential": {"lattice_angstrom": [[13.113, 0.0, 0.0], [0.0, 13.113, 0.0], [0.0, 0.0, 35.734]], "sites_fractional": [["In", 0.9815, 0.009, 0.452], ["In", 0.2166, 0.1967, 0.4713], ["In", 0.9917, 0.4886, 0.4622], ["In", 0.3264, 0.7638, 0.4583], ["In", 0.5151, 0.9829, 0.4526], ["In", 0.7841, 0.2608, 0.4631], ["In", 0.4586, 0.4651, 0.4407], ["In", 0.8207, 0.7213, 0.4655], ["Sb", 0.1331, 0.3662, 0.4185], ["Sb", 0.3669, 0.1165, 0.4162], ["Sb", 0.1291, 0.8593, 0.4201], ["Sb", 0.3679, 0.6246, 0.4024], ["Sb", 0.6313, 0.3606, 0.4131], ["Sb", 0.8569, 0.1261, 0.4071], ["Sb", 0.6532, 0.8538, 0.4177], ["Sb", 0.8772, 0.5997, 0.4067], ["In", 0.003, 0.2575, 0.369], ["In", 0.2555, 0.0041, 0.3654], ["In", 0.0001, 0.747, 0.3673], ["In", 0.2316, 0.4859, 0.3649], ["In", 0.492, 0.24, 0.3685], ["In", 0.7366, 0.9882, 0.3651], ["In", 0.5125, 0.758, 0.3671], ["In", 0.7367, 0.4887, 0.3639], ["Sb", 0.125, 0.125, 0.3211], ["Sb", 0.375, 0.375, 0.3211], ["Sb", 0.125, 0.625, 0.3211], ["Sb", 0.375, 0.875, 0.3211], ["Sb", 0.625, 0.125, 0.3211], ["Sb", 0.875, 0.375, 0.3211], ["Sb", 0.625, 0.625, 0.3211], ["Sb", 0.875, 0.875, 0.3211], ["In", 0.0, 0.0, 0.2752], ["In", 0.25, 0.25, 0.2752], ["In", 0.0, 0.5, 0.2752], ["In", 0.25, 0.75, 0.2752], ["In", 0.5, 0.0, 0.2752], ["In", 0.75, 0.25, 0.2752], ["In", 0.5, 0.5, 0.2752], ["In", 0.75, 0.75, 0.2752], ["Sb", 0.125, 0.375, 0.2293], ["Sb", 0.375, 0.125, 0.2293], ["Sb", 0.125, 0.875, 0.2293], ["Sb", 0.375, 0.625, 0.2293], ["Sb", 0.625, 0.375, 0.2293], ["Sb", 0.875, 0.125, 0.2293], ["Sb", 0.625, 0.875, 0.2293], ["Sb", 0.875, 0.625, 0.2293], ["In", 0.0, 0.25, 0.1835], ["In", 0.25, 0.0, 0.1835], ["In", 0.0, 0.75, 0.1835], ["In", 0.25, 0.5, 0.1835], ["In", 0.5, 0.25, 0.1835], ["In", 0.75, 0.0, 0.1835], ["In", 0.5, 0.75, 0.1835], ["In", 0.75, 0.5, 0.1835], ["Sb", 0.125, 0.125, 0.1376], ["Sb", 0.375, 0.375, 0.1376], ["Sb", 0.125, 0.625, 0.1376], ["Sb", 0.375, 0.875, 0.1376], ["Sb", 0.625, 0.125, 0.1376], ["Sb", 0.875, 0.375, 0.1376], ["Sb", 0.625, 0.625, 0.1376], ["Sb", 0.875, 0.875, 0.1376], ["In", 0.9997, 0.0002, 0.0906], ["In", 0.248, 0.2549, 0.0934], ["In", 0.987, 0.5134, 0.0904], ["In", 0.238, 0.7641, 0.0901], ["In", 0.5005, 0.0054, 0.0913], ["In", 0.7611, 0.2399, 0.0933], ["In", 0.4985, 0.5037, 0.0919], ["In", 0.7583, 0.742, 0.0902], ["Sb", 0.1369, 0.3958, 0.05], ["Sb", 0.3698, 0.1293, 0.0477], ["Sb", 0.1038, 0.8689, 0.0403], ["Sb", 0.3841, 0.6496, 0.0477], ["Sb", 0.6217, 0.3597, 0.0545], ["Sb", 0.8662, 0.1123, 0.0429], ["Sb", 0.6314, 0.8783, 0.0466], ["Sb", 0.8817, 0.637, 0.0366], ["In", 0.0163, 0.2457, 0.0174], ["In", 0.2202, 0.0215, 0.006], ["In", 0.9703, 0.7907, 0.9591], ["In", 0.2957, 0.4939, 0.0068], ["In", 0.4868, 0.2585, 0.0029], ["In", 0.7785, 0.9274, 0.9923], ["In", 0.5066, 0.767, 0.996], ["In", 0.7216, 0.508, 0.012], ["N", 0.7259, 0.9794, 0.6456], ["Si", 0.2919, 0.0284, 0.6852], ["Ga", 0.1505, 0.3499, 0.5519], ["O", 0.9273, 0.8464, 0.4773], ["Si", 0.2981, 0.4204, 0.6817], ["O", 0.2131, 0.0524, 0.7198], ["O", 0.2067, 0.2508, 0.93], ["N", 0.1255, 0.0486, 0.5617], ["Ga", 0.0662, 0.5261, 0.6695], ["Si", 0.0116, 0.5283, 0.8305], ["N", 0.2072, 0.5146, 0.6825], ["Si", 0.8278, 0.2339, 0.7051], ["Si", 0.4893, 0.3834, 0.6421], ["N", 0.7178, 0.0533, 0.8143], ["O", 0.1863, 0.24, 0.7848], ["O", 0.7724, 0.8966, 0.5514], ["O", 0.1116, 0.552, 0.8563], ["Si", 0.9759, 0.8816, 0.5176], ["Si", 0.4953, 0.783, 0.5151], ["N", 0.9814, 0.6459, 0.4935], ["N", 0.5014, 0.4301, 0.7845], ["O", 0.5265, 0.0614, 0.6365], ["N", 0.0075, 0.0208, 0.7086], ["Ga", 0.0245, 0.1313, 0.6765], ["Ga", 0.9278, 0.059, 0.9228], ["Ga", 0.1853, 0.5779, 0.781], ["Si", 0.6153, 0.4877, 0.7751], ["N", 0.8798, 0.1782, 0.6641], ["Ga", 0.8416, 0.6439, 0.8817], ["O", 0.208, 0.2851, 0.8574], ["O", 0.7171, 0.4878, 0.5062], ["O", 0.7051, 0.4688, 0.8055], ["Ga", 0.7699, 0.7946, 0.739], ["O", 0.0414, 0.4134, 0.5744], ["Ga", 0.9413, 0.287, 0.631], ["O", 0.0637, 0.5801, 0.6215], ["N", 0.5219, 0.3093, 0.9498], ["Si", 0.3747, 0.9419, 0.9371], ["N", 0.659, 0.8082, 0.7731], ["Ga", 0.8386, 0.0099, 0.8333], ["O", 0.8936, 0.7959, 0.6396], ["O", 0.7289, 0.6969, 0.8493], ["N", 0.48, 0.0752, 0.5004], ["O", 0.6344, 0.4766, 0.9638], ["O", 0.0115, 0.2701, 0.9546], ["Ga", 0.7641, 0.1886, 0.7882], ["O", 0.3373, 0.378, 0.8993], ["Si", 0.4563, 0.1045, 0.8801], ["O", 0.2392, 0.8235, 0.7827], ["O", 0.8452, 0.3053, 0.5961], ["O", 0.3593, 0.699, 0.6685], ["Ga", 0.215, 0.9839, 0.8073], ["Ga", 0.541, 0.7318, 0.7578], ["Ga", 0.4636, 0.5963, 0.6786], ["N", 0.2368, 0.3275, 0.5894], ["Ga", 0.0936, 0.0346, 0.874], ["O", 0.6196, 0.8014, 0.515], ["Ga", 0.2045, 0.3432, 0.7524], ["O", 0.0416, 0.5759, 0.7882], ["O", 0.5322, 0.2765, 0.4901], ["Si", 0.0043, 0.8838, 0.7903], ["N", 0.5715, 0.6298, 0.6376], ["Si", 0.5146, 0.4358, 0.9598], ["Ga", 0.8867, 0.0288, 0.7366], ["O", 0.6844, 0.7912, 0.9106], ["O", 0.2998, 0.5702, 0.8861], ["Si", 0.2499, 0.8333, 0.8774], ["Ga", 0.273, 0.6271, 0.7006], ["O", 0.3531, 0.3509, 0.4657], ["N", 0.4288, 0.8642, 0.4857], ["O", 0.5533, 0.5939, 0.5534], ["Ga", 0.9845, 0.0724, 0.5617], ["N", 0.6092, 0.4291, 0.6568], ["Si", 0.2392, 0.6382, 0.541], ["O", 0.0361, 0.781, 0.7648], ["O", 0.081, 0.2261, 0.7086], ["Ga", 0.7142, 0.3535, 0.8359], ["Ga", 0.5283, 0.2887, 0.777], ["N", 0.9728, 0.6108, 0.6977], ["N", 0.4889, 0.265, 0.6585], ["O", 0.1816, 0.7305, 0.8815], ["Ga", 0.9306, 0.8653, 0.5985], ["O", 0.6203, 0.6829, 0.9707], ["N", 0.0324, 0.3784, 0.6593], ["Ga", 0.827, 0.0733, 0.6301], ["Si", 0.4261, 0.3375, 0.5015], ["Si", 0.9019, 0.2887, 0.9286], ["Si", 0.925, 0.8575, 0.867], ["O", 0.1522, 0.8664, 0.7151], ["O", 0.6061, 0.8721, 0.846], ["Ga", 0.705, 0.5688, 0.547], ["O", 0.2197, 0.0152, 0.6476], ["O", 0.7255, 0.2936, 0.6939], ["O", 0.3862, 0.1784, 0.6014], ["Si", 0.4616, 0.5694, 0.5241], ["Si", 0.6043, 0.9686, 0.6292], ["Si", 0.9232, 0.6774, 0.5365], ["O", 0.8993, 0.9528, 0.7864], ["N", 0.8322, 0.2715, 0.8247], ["O", 0.8512, 0.1752, 0.9279], ["O", 0.4387, 0.1814, 0.7646], ["N", 0.7738, 0.6023, 0.9242], ["N", 0.3721, 0.1259, 0.6807], ["Ga", 0.8062, 0.2347, 0.5567], ["O", 0.2937, 0.8616, 0.9176], ["O", 0.0283, 0.216, 0.8333], ["O", 0.4521, 0.511, 0.9314], ["Si", 0.1867, 0.9748, 0.531], ["Ga", 0.3801, 0.9887, 0.5152], ["O", 0.5489, 0.3027, 0.7241], ["Ga", 0.6218, 0.739, 0.6686], ["O", 0.1314, 0.1539, 0.9897], ["O", 0.9102, 0.5781, 0.8466], ["Ga", 0.6275, 0.9336, 0.7983], ["O", 0.2179, 0.6877, 0.4984], ["O", 0.9273, 0.3276, 0.4811], ["O", 0.8252, 0.9133, 0.7182], ["N", 0.4535, 0.7776, 0.5603], ["N", 0.6381, 0.2506, 0.8066], ["Ga", 0.7258, 0.6783, 0.797], ["Si", 0.0261, 0.3352, 0.7068], ["O", 0.9229, 0.7633, 0.8955], ["O", 0.7758, 0.5594, 0.653], ["O", 0.7691, 0.1021, 0.5782], ["Si", 0.713, 0.7882, 0.5456], ["Ga", 0.3864, 0.4627, 0.7573], ["O", 0.5275, 0.9957, 0.7716], ["O", 0.9422, 0.3236, 0.8877], ["O", 0.5512, 0.8589, 0.6468], ["Ga", 0.5923, 0.1537, 0.5118], ["O", 0.174, 0.0982, 0.8377], ["O", 0.2525, 0.4594, 0.7799], ["O", 0.9403, 0.5848, 0.565], ["O", 0.6953, 0.5022, 0.5905], ["Ga", 0.0905, 0.7323, 0.4785], ["O", 0.6857, 0.0462, 0.5156], ["Ga", 0.7354, 0.4611, 0.9229], ["Si", 0.048, 0.5353, 0.581], ["Si", 0.1567, 0.7922, 0.7503], ["Si", 0.6334, 0.3719, 0.7009], ["N", 0.6799, 0.3756, 0.8869], ["Si", 0.7166, 0.7086, 0.9443], ["O", 0.4262, 0.7465, 0.7839], ["O", 0.2531, 0.728, 0.5708], ["O", 0.3432, 0.5688, 0.5383], ["N", 0.8397, 0.6947, 0.7676], ["Ga", 0.9531, 0.6326, 0.7484], ["O", 0.8026, 0.8734, 0.8555], ["Si", 0.2128, 0.6231, 0.861], ["Ga", 0.6011, 0.2748, 0.9089], ["N", 0.7064, 0.2579, 0.5185], ["Ga", 0.629, 0.3832, 0.5083], ["N", 0.7894, 0.6898, 0.5271], ["N", 0.9463, 0.9892, 0.872], ["O", 0.3604, 0.1806, 0.8903], ["O", 0.9957, 0.83, 0.8312], ["Ga", 0.1542, 0.0779, 0.611], ["N", 0.96, 0.7961, 0.5529], ["O", 0.4326, 0.9998, 0.9032], ["N", 0.9395, 0.0048, 0.6055], ["N", 0.8145, 0.1495, 0.7411], ["Si", 0.1152, 0.9835, 0.7294], ["O", 0.3541, 0.9238, 0.6942], ["O", 0.452, 0.8775, 0.9628], ["O", 0.2645, 0.3167, 0.6614], ["Ga", 0.5412, 0.6977, 0.5916], ["Si", 0.6926, 0.8103, 0.866], ["Si", 0.3248, 0.7544, 0.8069], ["O", 0.4708, 0.6682, 0.4949], ["O", 0.1427, 0.568, 0.5516], ["O", 0.3445, 0.8608, 0.6165], ["O", 0.179, 0.9239, 0.8587], ["N", 0.0983, 0.9658, 0.7776], ["O", 0.9054, 0.327, 0.7168], ["N", 0.7506, 0.7508, 0.6878], ["Si", 0.4396, 0.0699, 0.7887], ["N", 0.0694, 0.0905, 0.9202], ["O", 0.6067, 0.6135, 0.7781], ["Si", 0.4439, 0.1545, 0.6426], ["Si", 0.9442, 0.3046, 0.8421], ["Ga", 0.8581, 0.6584, 0.6714], ["O", 0.6122, 0.9704, 0.5825], ["Si", 0.1508, 0.2177, 0.826], ["O", 0.3862, 0.5819, 0.729], ["Ga", 0.6111, 0.1363, 0.8388], ["Si", 0.6699, 0.5281, 0.634], ["O", 0.8899, 0.9553, 0.9543], ["O", 0.3301, 0.0162, 0.7857], ["N", 0.0714, 0.1854, 0.6282], ["N", 0.4103, 0.4686, 0.6639], ["N", 0.4724, 0.0923, 0.8335], ["Si", 0.3606, 0.2928, 0.5843], ["O", 0.9421, 0.1963, 0.5364], ["N", 0.257, 0.6485, 0.8176], ["O", 0.1862, 0.6744, 0.7393], ["O", 0.8354, 0.3779, 0.9482], ["Si", 0.3359, 0.8227, 0.575], ["Si", 0.0082, 0.2427, 0.4996], ["N", 0.4906, 0.4546, 0.5047], ["O", 0.6743, 0.7439, 0.5846], ["O", 0.3074, 0.0236, 0.9599], ["N", 0.3303, 0.3567, 0.7247], ["O", 0.5333, 0.706, 0.707], ["O", 0.2413, 0.0411, 0.4963], ["O", 0.1036, 0.8873, 0.5113], ["O", 0.3387, 0.8172, 0.8461], ["Ga", 0.4163, 0.2412, 0.7085], ["Ga", 0.8006, 0.876, 0.6683], ["Si", 0.3335, 0.4902, 0.9179], ["N", 0.2935, 0.9191, 0.5475], ["O", 0.9412, 0.9988, 0.5189], ["O", 0.3747, 0.2878, 0.5378], ["N", 0.1255, 0.2928, 0.5073], ["Si", 0.28, 0.2715, 0.8938], ["Si", 0.7089, 0.006, 0.5569], ["O", 0.256, 0.4969, 0.9526], ["O", 0.4512, 0.3739, 0.5972], ["O", 0.0435, 0.1494, 0.4715], ["O", 0.6558, 0.463, 0.7316], ["O", 0.4475, 0.4311, 0.9995], ["Ga", 0.3971, 0.8341, 0.6612], ["N", 0.5773, 0.1493, 0.8901], ["Ga", 0.1524, 0.3082, 0.6335], ["O", 0.9975, 0.408, 0.8252], ["O", 0.0862, 0.4065, 0.7359], ["O", 0.7992, 0.7743, 0.9701], ["Si", 0.111, 0.1882, 0.9459]]}, "structure_after_r2scan": {"lattice_angstrom": [[13.113, 0.0, 0.0], [0.0, 13.113, 0.0], [0.0, 0.0, 35.734]], "sites_fractional": [["In", 0.9836, 0.0073, 0.454], ["In", 0.2208, 0.196, 0.4734], ["In", 0.9999, 0.4877, 0.4644], ["In", 0.3339, 0.7498, 0.4619], ["In", 0.5194, 0.9764, 0.4543], ["In", 0.7847, 0.263, 0.4648], ["In", 0.4593, 0.4586, 0.4431], ["In", 0.8274, 0.716, 0.4668], ["Sb", 0.1361, 0.3629, 0.4191], ["Sb", 0.3673, 0.1102, 0.4182], ["Sb", 0.1239, 0.8601, 0.4204], ["Sb", 0.372, 0.6191, 0.4031], ["Sb", 0.6295, 0.3565, 0.4137], ["Sb", 0.8592, 0.1263, 0.4092], ["Sb", 0.6578, 0.8519, 0.4177], ["Sb", 0.8805, 0.5932, 0.4079], ["In", 0.0027, 0.2564, 0.3693], ["In", 0.2524, 0.9995, 0.3671], ["In", 0.999, 0.7463, 0.3684], ["In", 0.2314, 0.4854, 0.3651], ["In", 0.488, 0.2351, 0.3688], ["In", 0.739, 0.9907, 0.3658], ["In", 0.5139, 0.7585, 0.3675], ["In", 0.7355, 0.4877, 0.3648], ["Sb", 0.125, 0.125, 0.3211], ["Sb", 0.375, 0.375, 0.3211], ["Sb", 0.125, 0.625, 0.3211], ["Sb", 0.375, 0.875, 0.3211], ["Sb", 0.625, 0.125, 0.3211], ["Sb", 0.875, 0.375, 0.3211], ["Sb", 0.625, 0.625, 0.3211], ["Sb", 0.875, 0.875, 0.3211], ["In", 0.0, 0.0, 0.2752], ["In", 0.25, 0.25, 0.2752], ["In", 0.0, 0.5, 0.2752], ["In", 0.25, 0.75, 0.2752], ["In", 0.5, 0.0, 0.2752], ["In", 0.75, 0.25, 0.2752], ["In", 0.5, 0.5, 0.2752], ["In", 0.75, 0.75, 0.2752], ["Sb", 0.125, 0.375, 0.2293], ["Sb", 0.375, 0.125, 0.2293], ["Sb", 0.125, 0.875, 0.2293], ["Sb", 0.375, 0.625, 0.2293], ["Sb", 0.625, 0.375, 0.2293], ["Sb", 0.875, 0.125, 0.2293], ["Sb", 0.625, 0.875, 0.2293], ["Sb", 0.875, 0.625, 0.2293], ["In", 0.0, 0.25, 0.1835], ["In", 0.25, 0.0, 0.1835], ["In", 0.0, 0.75, 0.1835], ["In", 0.25, 0.5, 0.1835], ["In", 0.5, 0.25, 0.1835], ["In", 0.75, 0.0, 0.1835], ["In", 0.5, 0.75, 0.1835], ["In", 0.75, 0.5, 0.1835], ["Sb", 0.125, 0.125, 0.1376], ["Sb", 0.375, 0.375, 0.1376], ["Sb", 0.125, 0.625, 0.1376], ["Sb", 0.375, 0.875, 0.1376], ["Sb", 0.625, 0.125, 0.1376], ["Sb", 0.875, 0.375, 0.1376], ["Sb", 0.625, 0.625, 0.1376], ["Sb", 0.875, 0.875, 0.1376], ["In", 0.9988, 0.9982, 0.0891], ["In", 0.2453, 0.2572, 0.0937], ["In", 0.9878, 0.5126, 0.0901], ["In", 0.2385, 0.762, 0.0894], ["In", 0.4976, 0.0064, 0.092], ["In", 0.7573, 0.2442, 0.0927], ["In", 0.4987, 0.5026, 0.0922], ["In", 0.7571, 0.7454, 0.0898], ["Sb", 0.1347, 0.3943, 0.048], ["Sb", 0.3703, 0.1334, 0.0486], ["Sb", 0.1042, 0.8665, 0.0375], ["Sb", 0.3829, 0.6449, 0.0472], ["Sb", 0.6288, 0.372, 0.0521], ["Sb", 0.8623, 0.1128, 0.0421], ["Sb", 0.627, 0.8807, 0.0462], ["Sb", 0.8841, 0.6408, 0.0371], ["In", 0.0156, 0.2421, 0.0161], ["In", 0.2262, 0.0214, 0.0061], ["In", 0.9599, 0.798, 0.9608], ["In", 0.2947, 0.4902, 0.0052], ["In", 0.4931, 0.2599, 0.0043], ["In", 0.772, 0.9378, 0.9915], ["In", 0.5062, 0.7622, 0.9971], ["In", 0.7083, 0.539, 0.009], ["N", 0.727, 0.9737, 0.6457], ["Si", 0.2891, 0.0218, 0.6866], ["Ga", 0.1507, 0.3453, 0.5538], ["O", 0.9251, 0.8449, 0.4789], ["Si", 0.2969, 0.4145, 0.683], ["O", 0.2101, 0.046, 0.7209], ["O", 0.2074, 0.2457, 0.9306], ["N", 0.1263, 0.0439, 0.5625], ["Ga", 0.0637, 0.5208, 0.6714], ["Si", 0.0122, 0.5238, 0.8317], ["N", 0.2062, 0.5094, 0.6837], ["Si", 0.8266, 0.2299, 0.7059], ["Si", 0.4879, 0.379, 0.643], ["N", 0.7163, 0.0483, 0.8145], ["O", 0.1856, 0.2371, 0.7853], ["O", 0.7717, 0.8929, 0.5514], ["O", 0.1128, 0.5468, 0.8572], ["Si", 0.9735, 0.8794, 0.5192], ["Si", 0.4963, 0.7794, 0.5169], ["N", 0.9872, 0.6481, 0.4945], ["N", 0.5011, 0.4268, 0.7854], ["O", 0.5275, 0.0573, 0.6377], ["N", 0.0038, 0.0144, 0.7079], ["Ga", 0.0208, 0.1273, 0.677], ["Ga", 0.929, 0.0562, 0.9213], ["Ga", 0.1833, 0.5757, 0.7817], ["Si", 0.6145, 0.4854, 0.7763], ["N", 0.8774, 0.1748, 0.6647], ["Ga", 0.8425, 0.6411, 0.8832], ["O", 0.2111, 0.2785, 0.8577], ["O", 0.7137, 0.4845, 0.5075], ["O", 0.7046, 0.4656, 0.8064], ["Ga", 0.7689, 0.7904, 0.7402], ["O", 0.0417, 0.4099, 0.5757], ["Ga", 0.9402, 0.283, 0.6321], ["O", 0.0605, 0.5756, 0.6234], ["N", 0.5229, 0.3046, 0.95], ["Si", 0.3796, 0.9313, 0.9365], ["N", 0.6581, 0.8043, 0.7744], ["Ga", 0.8366, 0.0037, 0.8331], ["O", 0.8945, 0.7915, 0.6412], ["O", 0.7294, 0.6927, 0.8511], ["N", 0.4792, 0.0739, 0.5], ["O", 0.6329, 0.4722, 0.9628], ["O", 0.0117, 0.2639, 0.9541], ["Ga", 0.7635, 0.1839, 0.7886], ["O", 0.3381, 0.372, 0.9006], ["Si", 0.4569, 0.099, 0.8809], ["O", 0.2389, 0.8225, 0.7826], ["O", 0.846, 0.3032, 0.5966], ["O", 0.3561, 0.6949, 0.6683], ["Ga", 0.2125, 0.9776, 0.806], ["Ga", 0.54, 0.7294, 0.7584], ["Ga", 0.4609, 0.593, 0.6787], ["N", 0.2365, 0.3226, 0.5914], ["Ga", 0.0932, 0.0298, 0.8731], ["O", 0.6204, 0.7944, 0.5157], ["Ga", 0.2042, 0.3417, 0.7536], ["O", 0.0402, 0.572, 0.7895], ["O", 0.5331, 0.2737, 0.4935], ["Si", 0.0004, 0.8769, 0.7909], ["N", 0.5707, 0.6254, 0.639], ["Si", 0.5137, 0.4311, 0.9589], ["Ga", 0.8846, 0.024, 0.737], ["O", 0.6766, 0.7835, 0.9122], ["O", 0.3036, 0.5644, 0.8843], ["Si", 0.2467, 0.8301, 0.8774], ["Ga", 0.2717, 0.6233, 0.7013], ["O", 0.3534, 0.3419, 0.4677], ["N", 0.431, 0.86, 0.4868], ["O", 0.5541, 0.5925, 0.5542], ["Ga", 0.9856, 0.0701, 0.5626], ["N", 0.6073, 0.4242, 0.6578], ["Si", 0.2409, 0.6363, 0.545], ["O", 0.035, 0.7749, 0.7657], ["O", 0.0788, 0.22, 0.7094], ["Ga", 0.7152, 0.3493, 0.8361], ["Ga", 0.529, 0.2862, 0.778], ["N", 0.9706, 0.605, 0.6996], ["N", 0.4837, 0.2606, 0.6602], ["O", 0.1838, 0.7245, 0.8833], ["Ga", 0.9347, 0.8622, 0.601], ["O", 0.6302, 0.674, 0.9762], ["N", 0.0316, 0.3734, 0.6606], ["Ga", 0.8271, 0.0688, 0.6309], ["Si", 0.4254, 0.3325, 0.504], ["Si", 0.9022, 0.2844, 0.9283], ["Si", 0.9228, 0.8547, 0.8683], ["O", 0.1483, 0.8608, 0.715], ["O", 0.604, 0.8668, 0.847], ["Ga", 0.7068, 0.5662, 0.5484], ["O", 0.219, 0.0122, 0.6486], ["O", 0.7253, 0.2918, 0.695], ["O", 0.3849, 0.1721, 0.6033], ["Si", 0.4604, 0.5658, 0.5265], ["Si", 0.605, 0.9639, 0.6301], ["Si", 0.9261, 0.6757, 0.5378], ["O", 0.8961, 0.947, 0.7869], ["N", 0.8327, 0.266, 0.8251], ["O", 0.8514, 0.1709, 0.9272], ["O", 0.4379, 0.1791, 0.7656], ["N", 0.7764, 0.5996, 0.9265], ["N", 0.3725, 0.1184, 0.6826], ["Ga", 0.8083, 0.2307, 0.5576], ["O", 0.2843, 0.8677, 0.9175], ["O", 0.0299, 0.2118, 0.8349], ["O", 0.4526, 0.5072, 0.9307], ["Si", 0.188, 0.9706, 0.5319], ["Ga", 0.3808, 0.9848, 0.5156], ["O", 0.5485, 0.3004, 0.7249], ["Ga", 0.6212, 0.7347, 0.6701], ["O", 0.1314, 0.1484, 0.9895], ["O", 0.912, 0.5731, 0.8493], ["Ga", 0.6262, 0.9294, 0.7991], ["O", 0.2229, 0.6856, 0.5019], ["O", 0.9307, 0.3264, 0.4813], ["O", 0.8215, 0.9094, 0.7192], ["N", 0.4551, 0.7758, 0.5619], ["N", 0.6381, 0.2469, 0.8073], ["Ga", 0.7235, 0.6764, 0.7982], ["Si", 0.0252, 0.3296, 0.7077], ["O", 0.9252, 0.7635, 0.8988], ["O", 0.7746, 0.5554, 0.6534], ["O", 0.7705, 0.0978, 0.5786], ["Si", 0.7146, 0.7834, 0.5461], ["Ga", 0.386, 0.4599, 0.7583], ["O", 0.5273, 0.9933, 0.7722], ["O", 0.942, 0.3212, 0.8878], ["O", 0.5523, 0.8544, 0.6472], ["Ga", 0.5931, 0.1494, 0.5131], ["O", 0.1746, 0.0922, 0.837], ["O", 0.252, 0.4581, 0.7806], ["O", 0.9417, 0.581, 0.5654], ["O", 0.6921, 0.4968, 0.5913], ["Ga", 0.0982, 0.7383, 0.4827], ["O", 0.6842, 0.0412, 0.5164], ["Ga", 0.7373, 0.4558, 0.924], ["Si", 0.0478, 0.5314, 0.5828], ["Si", 0.1548, 0.7888, 0.7507], ["Si", 0.6334, 0.3699, 0.7022], ["N", 0.6815, 0.372, 0.8873], ["Si", 0.7181, 0.7058, 0.9454], ["O", 0.4254, 0.7457, 0.7846], ["O", 0.2551, 0.7268, 0.5744], ["O", 0.3438, 0.5659, 0.5421], ["N", 0.8385, 0.6918, 0.7693], ["Ga", 0.9514, 0.6294, 0.7501], ["O", 0.7989, 0.8702, 0.8594], ["Si", 0.2135, 0.619, 0.8612], ["Ga", 0.6024, 0.2713, 0.9091], ["N", 0.7086, 0.2544, 0.52], ["Ga", 0.6289, 0.3786, 0.512], ["N", 0.7921, 0.6858, 0.5278], ["N", 0.9455, 0.986, 0.8715], ["O", 0.3607, 0.1735, 0.8917], ["O", 0.9876, 0.8223, 0.8317], ["Ga", 0.1507, 0.073, 0.6122], ["N", 0.9605, 0.7945, 0.5546], ["O", 0.4363, 0.9928, 0.9032], ["N", 0.941, 0.0022, 0.6064], ["N", 0.8127, 0.1449, 0.7415], ["Si", 0.1107, 0.9776, 0.7293], ["O", 0.352, 0.9179, 0.6958], ["O", 0.4567, 0.8512, 0.9556], ["O", 0.2623, 0.31, 0.6634], ["Ga", 0.5425, 0.6953, 0.5932], ["Si", 0.6893, 0.8051, 0.8677], ["Si", 0.3234, 0.753, 0.8073], ["O", 0.4665, 0.6644, 0.4965], ["O", 0.1427, 0.5678, 0.5542], ["O", 0.3498, 0.8634, 0.618], ["O", 0.1729, 0.9158, 0.8573], ["N", 0.0938, 0.9594, 0.7776], ["O", 0.9048, 0.322, 0.7177], ["N", 0.7497, 0.7454, 0.6891], ["Si", 0.4385, 0.0667, 0.7892], ["N", 0.0712, 0.0843, 0.9198], ["O", 0.6045, 0.6108, 0.7793], ["Si", 0.4434, 0.1478, 0.6442], ["Si", 0.9448, 0.3002, 0.8423], ["Ga", 0.8567, 0.6531, 0.6731], ["O", 0.6122, 0.9675, 0.5833], ["Si", 0.1517, 0.2124, 0.8264], ["O", 0.3866, 0.5773, 0.7288], ["Ga", 0.6126, 0.1316, 0.839], ["Si", 0.6684, 0.5237, 0.6349], ["O", 0.8913, 0.9548, 0.9548], ["O", 0.329, 0.0136, 0.7861], ["N", 0.0692, 0.1817, 0.6287], ["N", 0.4069, 0.4643, 0.6636], ["N", 0.4727, 0.088, 0.8341], ["Si", 0.3592, 0.2862, 0.586], ["O", 0.9441, 0.1943, 0.5366], ["N", 0.254, 0.6482, 0.8177], ["O", 0.1863, 0.6713, 0.7399], ["O", 0.8369, 0.3726, 0.9485], ["Si", 0.3383, 0.8218, 0.577], ["Si", 0.0109, 0.2412, 0.5003], ["N", 0.4873, 0.451, 0.5067], ["O", 0.6763, 0.7382, 0.5851], ["O", 0.3293, 0.0118, 0.965], ["N", 0.3304, 0.3532, 0.726], ["O", 0.5286, 0.7082, 0.7076], ["O", 0.242, 0.037, 0.4971], ["O", 0.103, 0.8815, 0.512], ["O", 0.3372, 0.815, 0.8468], ["Ga", 0.415, 0.236, 0.711], ["Ga", 0.7999, 0.8707, 0.6695], ["Si", 0.3344, 0.4864, 0.917], ["N", 0.2947, 0.914, 0.5478], ["O", 0.9431, 0.9978, 0.5193], ["O", 0.3729, 0.2795, 0.5394], ["N", 0.1272, 0.2937, 0.508], ["Si", 0.2813, 0.2657, 0.8945], ["Si", 0.7092, 0.0018, 0.5577], ["O", 0.2559, 0.4984, 0.9512], ["O", 0.4521, 0.3655, 0.5981], ["O", 0.0468, 0.1479, 0.4722], ["O", 0.6552, 0.4614, 0.7327], ["O", 0.4463, 0.429, 0.9986], ["Ga", 0.3991, 0.8294, 0.6628], ["N", 0.5776, 0.146, 0.8904], ["Ga", 0.1506, 0.3033, 0.6353], ["O", 0.9974, 0.404, 0.8255], ["O", 0.0856, 0.4017, 0.7365], ["O", 0.796, 0.7795, 0.9703], ["Si", 0.1112, 0.1823, 0.9455]]}, "definitions": "The barrier for holes is the channel's valence edge less the insulator's, and that for electrons is the insulator's conduction edge less the channel's. By our own rule, the glass's valence edge passes over one filled level for every 20 anions, which in oxides usually puts it 0.2 to 0.7 eV under the highest, and with nitrogen can put it further. Its conduction edge passes over up to as many empty levels that are spread over fewer than ten atoms.", "notes_on_the_results": {"caveats": ["The channel has next to no gap in this calculation, and any that the real one has would lower the barrier for electrons."]}, "run_times": ["r²SCAN and HSE06 on the channel's crystal in our DFT code (8 atoms): 59 s on 16 vCPUs (AMD EPYC).", "melt, quench and vibrations of the glass with PET-MAD, 6 runs (126 atoms): 2,041 to 3,072 s each on 4 vCPUs (AMD EPYC).", "r²SCAN relaxation of the glass in our DFT code, 6 runs (126 atoms): 145 to 223 s each on 16 vCPUs (AMD EPYC).", "levels of the glass in our DFT code, once with HSE06 and twice with dielectric-dependent PBE0, 6 runs (126 atoms): 369 to 1,123 s each on 16 vCPUs (AMD EPYC, Intel Xeon).", "melt and quench of the insulator on the channel with PET-MAD, 10 runs (315 atoms): 824 to 2,307 s each on 16 vCPUs (AMD EPYC, Intel Xeon).", "r²SCAN relaxation of the stack in our DFT code, 10 runs (315 atoms): 440 to 1,023 s each on 16 vCPUs (AMD EPYC, Intel Xeon)."]}